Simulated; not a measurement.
{"formula": "Ce4Si3S12", "space_group": "R3c", "property": "relaxed structure and formation energy", "method": {"name": "r²SCAN", "program": "dft", "known_error": "On compounds other than oxides and halides in our tests, it missed measured formation enthalpies by 0.06 eV per atom and volumes by 1.6% on average."}, "notes": ["A learned potential took the relaxation's first steps, and DFT finished it. No distortion of lower symmetry was looked for, except any that an order of spins or orbitals brings, so the crystal may be unstable against one.", "The hull is built from a list of measured and predicted phases of these elements, in the same method. Most of those were relaxed by a learned potential and then loosely by DFT, which in a few left the potential's cell as it was.", "A label such as Ce1 counts that element's sites, in the structure's order.", "The formation energy is relative to fcc Ce, diamond Si and orthorhombic S₈.", "A real form can lie above another if it is made at high pressure or temperature. DFT can also misrank two forms, as r²SCAN puts rutile above anatase, and hcp Co above bcc.", "r²SCAN leaves the 4f electron of trivalent Ce at the Fermi level, which can make an insulator a metal. A partly filled 4f shell has several states in r²SCAN, and a calculation can end in one that is up to 0.1 eV per atom above the lowest.", "r²SCAN can choose the wrong magnetic order, or give one to a crystal that really has none.", "The moment on Ce is the spin alone, without the orbital moment, which opposes the spin and is usually larger."], "caution": "Some of these results are doubtful; see the notes after them.", "structure": {"cell": {"a": 19.297, "c": 8.015}, "sites": [["Ce", "6a", 0, 0, 0], ["Ce", "18b", 0.0035, 0.2319, 0.2083], ["Si", "18b", 0.1476, 0.4671, 0.3233], ["S", "18b", 0.0014, 0.268, 0.8479], ["S", "18b", 0.083, 0.2013, 0.5072], ["S", "18b", 0.1256, 0.06, 0.75], ["S", "18b", 0.1534, 0.3811, 0.1696]], "relaxed_in": "r²SCAN", "before_relaxation": {"source": "a measured one from the Crystallography Open Database", "space_group": "R3c", "cell": {"a": 19.175, "c": 7.994}, "sites": [["Ce", "6a", 0, 0, 0], ["Ce", "18b", 0.0023, 0.2307, 0.2032], ["Si", "18b", 0.1469, 0.4657, 0.3197], ["S", "18b", 0.0007, 0.2684, 0.844], ["S", "18b", 0.0841, 0.2019, 0.506], ["S", "18b", 0.1258, 0.0583, 0.747], ["S", "18b", 0.1539, 0.3806, 0.1647]]}}, "values": {"formation_energy_eV_per_atom": -1.672, "energy_above_hull_meV_per_atom": 13, "cohesive_energy_eV_per_atom": 5.11, "band_gap_eV": 0.84, "gap_is_direct": true, "least_direct_gap_eV": 0.84, "density_g_per_cm3": 3.97, "volume_Å3_per_atom": 22.67, "magnetic_order": "ferromagnetic", "kind_of_order_is_decided_in_this_method": false, "net_moment_μB_per_formula_unit": 4.0, "dimensions_of_bonding": 3, "is_polar": true, "nearest_neighbours_Å": {"Si–S": 2.11, "Ce–S": 2.87}, "neighbours": {"Ce1": "9 S (6 at 2.90 and 3 at 3.38 Å)", "Ce2": "9 S (7 at 2.87 to 3.06 and 2 at 3.54 to 3.76 Å) and 1 Si at 3.68 Å", "Si": "4 S (1 at 2.11, 2 at 2.12 and 1 at 2.16 Å) [SiS₄ tetrahedron, angles 102 to 122°]", "S1 and S4": "1 Si at 2.12 Å and 3 Ce (2 at 2.87 to 2.98 and 1 at 3.54 to 3.76 Å)", "S2": "1 Si at 2.11 Å and 3 Ce (1 at 3.03, 1 at 3.06 and 1 at 3.38 Å)", "S3": "1 Si at 2.16 Å and 3 Ce (2 at 2.90 and 1 at 2.91 Å)"}, "lowest_mixture_of_other_formulas": [{"formula": "Ce6Si4S17", "space_group": "P-1", "share_of_atoms": 0.947, "formation_energy_eV_per_atom": -1.726, "structure_is_from": "the Materials Project"}, {"formula": "SiS2", "space_group": "Ibam", "share_of_atoms": 0.053, "formation_energy_eV_per_atom": -0.759, "structure_is_from": "the Materials Project"}], "energy_above_that_mixture_meV_per_atom": 3}, "measured": ["Measured at an unlisted temperature: a = 19.175 Å and c = 7.994 Å (Gauthier et al., Chemistry of Materials 15, 828, 2003; COD 4002575). The relaxed volume is 1.5% larger. In the measured cell, the relaxed fractional coordinates put every atom within 0.04 Å of its measured place.", "Measured: band gap 2.38 eV (trigonal).", "Measured: density 4.028 g/cm³ (trigonal, X-ray density).", "Measured: volume 22.33 Å³/atom (diffraction)."], "notes_on_the_results": {"notes": ["Through its 9 S, Ce1 shares faces with 2 Ce, edges with 6 Ce and 3 Si, and corners with 3 Si. Through its 9 S, Ce2 shares faces with 2 Ce, edges with 2 Ce and 3 Si, and corners with 8 Ce and 3 Si. Through its 4 S, Si shares edges with 4 Ce, and corners with 4 Ce.", "The crystal lies 13 meV per atom above another structure of this formula, one built by analogy with a form of Gd₄Si₃S₁₂, in space group P2_1/c. That structure has a formation energy of −1.685 eV per atom and 25.1 Å³ per atom, and is listed with 76 atoms in its primitive cell. On its own mesh of k-points, that structure's gap is 0.7 eV in r²SCAN (a full calculation may find another magnetic order, and a gap that differs by about 1 eV).", "The relaxed crystal is itself among the listed phases, one from the Materials Project, and the Materials Project or the COD lists a sample in its space group.", "The magnetic order is undecided, since the lowest states are too close to rank with confidence.", "The band gap is direct, at Γ. Both edges of the gap belong to the majority spin. The conduction bands are as low at the zone-boundary point k = (0.5, 0.5, 0), to within 0.01 eV. Here k is in the reciprocal axes of the conventional cell.", "Beside the open 4f shell of trivalent Ce, the gap in r²SCAN usually opens at the 4f levels, and one of this size was typically a third of HSE06's in our tests."]}, "run_times": {"relaxation_and_ground_state": ["The learned potential PET-MAD, first guess at the structure, which DFT may not use (38 atoms): 10 s on 4 vCPUs (AMD EPYC).", "r²SCAN single point, with its SCF unconverged, 3 runs (38 atoms, spin-polarised): from 14 min (3×3×3 k-mesh) to 46 min (56 k-points) on 4 vCPUs, summing to 97 min.", "r²SCAN single point, with its SCF unconverged, 4 runs (spin-polarised): from 11 min (38 atoms, 28 k-points, light settings) to 25 min (76 atoms, 14 k-points, light settings) on 16 vCPUs (AMD EPYC), summing to 78 min.", "r²SCAN single point, 38 runs (spin-polarised): from 8.6 min to 47 min (both of those: 38 atoms, 28 k-points, light settings) on 16 vCPUs, summing to 14 h.", "r²SCAN single point (38 atoms, 28 k-points, light settings): 16 min on 4 vCPUs (AMD EPYC).", "r²SCAN single point, 3 runs (spin-polarised): from 30 min (38 atoms, 54 k-points) to 2.1 h (76 atoms, 14 k-points, light settings) on 32 vCPUs (AMD EPYC), summing to 4.3 h.", "r²SCAN relaxation, with its SCF unconverged (38 atoms, 28 k-points, spin-polarised): 7.0 min on 16 vCPUs (AMD EPYC).", "r²SCAN relaxation (38 atoms, 28 k-points, spin-polarised, 7 steps): 34 min on 16 vCPUs (AMD EPYC).", "r²SCAN single point with band energies, 2 runs (38 atoms, 54 k-points, spin-polarised): 22 min (bands at 29 k-points) and 27 min (bands at 43 k-points) on 16 vCPUs (AMD EPYC).", "Together these used 417 vCPU-hours."]}}